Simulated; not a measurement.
{"material": "amorphous Be₀.₉Si₀.₁O₁.₁ on 4H-SiC", "family": "amorphous insulators on GaN and silicon carbide", "design": {"channel": "4H-SiC", "host": "Be", "guest": "Si", "share": 0.1, "nitrogen": 0}, "what": "one cell of amorphous Be₀.₉Si₀.₁O₁.₁", "formula": "Be62O76Si7", "method": "Quenched from the melt with the learned potential PET-MAD, which also gave the vibrations, and relaxed with its cell in r²SCAN (our DFT code). The gap with vibrations is from one snapshot, so its difference from the gap at rest is noisy. A gap is at Γ. It passes over one filled level for every 20 anions, and up to as many empty ones that are spread over fewer than ten atoms. The optical permittivity is from r²SCAN in VASP.", "check_against_measurements": {"summary": "Barriers for holes were compared with 18 photoemission values from three groups, mostly of simple oxides on GaN. A change of insulator within one group's values was 0.63 eV off, against 1.03 eV for predicting no change, but among the metal oxides alone it was hardly better than predicting no change. Barriers for electrons failed the same check (1.6 eV off, no better than no change), and oxynitrides, the interface's own dipole and the other properties are unchecked.", "properties": {"barrier for holes": {"bar": "missed, with an error in a change of 0.63 eV, where 0.5 was allowed and predicting no change gives 1.03", "least_change_taken_as_resolved": "0.65 eV"}}, "failed": {"barrier for electrons": "an error in a change of 1.63 eV, against a bar of 0.50 and 1.60 for predicting no change"}}, "known_limit": "Against 12 measured cases on GaN and SiC, ten of this method's conduction edges were within about 0.8 eV, as often high as low. MgO's was about 3 eV too low, and that of an oxide of Al and Ti 1.5 eV too high. So a change in the barrier for electrons between insulators was no better than predicting none.", "caveats": ["By our own rule, a cell is partly crystallised if its cations' strongest Bragg peak is over half a perfect crystal's. Glassy ones have 0.15 to 0.4 of it, and some lie between.", "The hybrid's gaps of these glasses can miss those of real films by about 2 eV either way. Silica's is 9.9 eV against a measured 8.9 (Afanas'ev and Stesmans, 2000), and MgO's barriers on GaN are 2.3 eV for holes and 0.1 for electrons, against a measured 1.2 and 2.8 (Supardan and colleagues, 2019)."], "quench_ps": 14.7, "partly_crystallised": false, "density_g_cm3": 2.34, "optical_permittivity_zz": 2.554, "gap_ev": {"r2scan": 5.509, "hse06": 6.647, "dielectric_dependent_pbe0": 8.807, "dielectric_dependent_pbe0_with_vibrations": 8.587}, "cations": {"Be": {"anions_around": 3.387, "median_bond_angstrom": 1.585}, "Si": {"anions_around": 4.0, "median_bond_angstrom": 1.625}}, "largest_force_left_ev_angstrom": 0.027, "structure_from_learned_potential": {"lattice_angstrom": [[11.24, 0.0, 0.0], [0.0, 11.24, 0.0], [0.0, 0.0, 11.24]], "sites_fractional": [["O", 0.5309, 0.2992, 0.2449], ["O", 0.5546, 0.8131, 0.4166], ["Be", 0.6922, 0.4729, 0.6522], ["O", 0.0673, 0.997, 0.4025], ["O", 0.5837, 0.4005, 0.5927], ["O", 0.8626, 0.6963, 0.0178], ["Be", 0.3479, 0.7705, 0.1611], ["Be", 0.0649, 0.8701, 0.8389], ["Be", 0.1721, 0.6776, 0.5012], ["Be", 0.659, 0.6297, 0.1982], ["O", 0.043, 0.8465, 0.9755], ["O", 0.4979, 0.4854, 0.1128], ["O", 0.7006, 0.2207, 0.4848], ["O", 0.2855, 0.3313, 0.1936], ["Be", 0.0781, 0.4667, 0.4385], ["Be", 0.9117, 0.1575, 0.9559], ["O", 0.4018, 0.4633, 0.3477], ["O", 0.3388, 0.6401, 0.1992], ["O", 0.8481, 0.1991, 0.8418], ["O", 0.8216, 0.0232, 0.501], ["O", 0.5425, 0.0376, 0.924], ["Be", 0.6684, 0.0585, 0.2755], ["O", 0.9293, 0.237, 0.4462], ["O", 0.2424, 0.6748, 0.8348], ["O", 0.7182, 0.8771, 0.974], ["O", 0.6994, 0.3726, 0.1397], ["Be", 0.1574, 0.1369, 0.957], ["Be", 0.1943, 0.3062, 0.8655], ["O", 0.3842, 0.0351, 0.7255], ["Si", 0.8419, 0.3535, 0.1207], ["Be", 0.74, 0.7493, 0.0032], ["O", 0.7234, 0.6403, 0.459], ["Be", 0.4678, 0.9605, 0.8341], ["Be", 0.2206, 0.3001, 0.3087], ["Be", 0.8852, 0.1232, 0.1766], ["O", 0.3543, 0.4117, 0.5588], ["Be", 0.3144, 0.0912, 0.3804], ["O", 0.4783, 0.1908, 0.5579], ["Be", 0.8491, 0.9044, 0.5497], ["Be", 0.3069, 0.4886, 0.4434], ["Be", 0.9667, 0.4818, 0.9185], ["O", 0.8005, 0.4185, 0.5912], ["O", 0.8674, 0.0054, 0.1012], ["Be", 0.5537, 0.9425, 0.4485], ["Be", 0.3286, 0.1666, 0.7446], ["O", 0.9725, 0.8419, 0.554], ["O", 0.3243, 0.2329, 0.3866], ["Be", 0.5113, 0.9647, 0.1661], ["Si", 0.9854, 0.7343, 0.6559], ["O", 0.6246, 0.2428, 0.7658], ["Be", 0.4385, 0.5564, 0.2497], ["Be", 0.6489, 0.3596, 0.2686], ["Be", 0.73, 0.1592, 0.7871], ["O", 0.0263, 0.0827, 0.9595], ["O", 0.2027, 0.1714, 0.8166], ["O", 0.1684, 0.2829, 0.9944], ["Si", 0.7969, 0.5458, 0.3708], ["O", 0.5879, 0.5177, 0.888], ["Be", 0.5742, 0.6, 0.7783], ["O", 0.7906, 0.5962, 0.2303], ["Be", 0.8544, 0.5874, 0.0963], ["Be", 0.6482, 0.9528, 0.8845], ["O", 0.5208, 0.2639, 0.9945], ["O", 0.7078, 0.427, 0.375], ["O", 0.26, 0.2206, 0.6207], ["Be", 0.534, 0.2772, 0.6646], ["Be", 0.3086, 0.0746, 0.1343], ["Si", 0.5376, 0.5758, 0.006], ["Be", 0.4301, 0.7001, 0.6337], ["Be", 0.3083, 0.3592, 0.6859], ["Be", 0.3235, 0.5899, 0.0725], ["Be", 0.3044, 0.9134, 0.747], ["O", 0.2022, 0.4035, 0.7654], ["O", 0.0697, 0.938, 0.1684], ["O", 0.1884, 0.5566, 0.4449], ["Be", 0.2972, 0.8733, 0.5142], ["Be", 0.4026, 0.3345, 0.2819], ["Be", 0.436, 0.0506, 0.5927], ["Be", 0.4787, 0.4804, 0.5459], ["Be", 0.5028, 0.1287, 0.0184], ["O", 0.9639, 0.7857, 0.7885], ["Be", 0.9895, 0.9749, 0.043], ["Be", 0.1283, 0.8501, 0.0846], ["O", 0.4586, 0.6636, 0.7587], ["O", 0.5747, 0.8718, 0.7853], ["O", 0.8655, 0.2219, 0.0702], ["Be", 0.0758, 0.4224, 0.7151], ["O", 0.1678, 0.8883, 0.7541], ["O", 0.4436, 0.0768, 0.1324], ["O", 0.0393, 0.596, 0.9149], ["O", 0.1185, 0.6818, 0.6337], ["O", 0.5752, 0.0572, 0.3747], ["O", 0.3653, 0.871, 0.873], ["Be", 0.177, 0.5816, 0.9108], ["O", 0.4153, 0.2892, 0.7626], ["O", 0.2422, 0.0637, 0.2606], ["Be", 0.9943, 0.282, 0.3158], ["O", 0.2349, 0.5053, 0.0171], ["Be", 0.1456, 0.1899, 0.6913], ["Be", 0.517, 0.776, 0.2938], ["O", 0.7474, 0.8302, 0.6156], ["Be", 0.7533, 0.6766, 0.6023], ["O", 0.3513, 0.9991, 0.4818], ["Be", 0.2284, 0.3758, 0.0749], ["O", 0.5649, 0.98, 0.5818], ["O", 0.6765, 0.6006, 0.6903], ["O", 0.257, 0.8221, 0.0758], ["Be", 0.5801, 0.673, 0.4401], ["O", 0.9097, 0.364, 0.2434], ["O", 0.9302, 0.5297, 0.4208], ["O", 0.0167, 0.1533, 0.2392], ["O", 0.7885, 0.1274, 0.2908], ["O", 0.3342, 0.8063, 0.6341], ["Be", 0.078, 0.883, 0.4675], ["Be", 0.3517, 0.2616, 0.5207], ["O", 0.0158, 0.2195, 0.6697], ["Be", 0.9723, 0.7193, 0.9312], ["O", 0.648, 0.9751, 0.1734], ["O", 0.4795, 0.6191, 0.5283], ["O", 0.2517, 0.0453, 0.0133], ["O", 0.6427, 0.663, 0.0653], ["Be", 0.7472, 0.9526, 0.0843], ["O", 0.5574, 0.6404, 0.289], ["O", 0.1087, 0.3487, 0.3658], ["O", 0.4189, 0.6563, 0.9867], ["Be", 0.5264, 0.2781, 0.858], ["Be", 0.3747, 0.7127, 0.8622], ["Si", 0.8177, 0.1469, 0.4337], ["O", 0.8854, 0.4652, 0.0347], ["Be", 0.9369, 0.2721, 0.7737], ["O", 0.9769, 0.3979, 0.8109], ["O", 0.1913, 0.8066, 0.455], ["Si", 0.0967, 0.0361, 0.27], ["Be", 0.551, 0.3439, 0.1072], ["Be", 0.9108, 0.5016, 0.5649], ["Be", 0.5792, 0.1565, 0.4689], ["Be", 0.2934, 0.9172, 0.9814], ["Be", 0.993, 0.2914, 0.5558], ["O", 0.7253, 0.0219, 0.7619], ["O", 0.0344, 0.4263, 0.5794], ["O", 0.4523, 0.8475, 0.2023], ["Si", 0.6557, 0.925, 0.68], ["Be", 0.7046, 0.3613, 0.505], ["O", 0.8906, 0.6324, 0.6255], ["Be", 0.2093, 0.7486, 0.723]]}, "structure_after_r2scan": {"lattice_angstrom": [[11.455, 0.069, 0.144], [0.069, 10.913, 0.006], [0.144, 0.006, 11.195]], "sites_fractional": [["O", 0.5368, 0.2936, 0.2519], ["O", 0.5758, 0.8167, 0.4017], ["Be", 0.693, 0.4603, 0.6619], ["O", 0.0667, 0.0029, 0.409], ["O", 0.5837, 0.4045, 0.589], ["O", 0.8628, 0.6995, 0.015], ["Be", 0.354, 0.7757, 0.1667], ["Be", 0.0644, 0.88, 0.8437], ["Be", 0.1691, 0.6758, 0.507], ["Be", 0.6619, 0.6146, 0.1871], ["O", 0.0504, 0.8403, 0.9806], ["O", 0.4989, 0.481, 0.1184], ["O", 0.6997, 0.2179, 0.4889], ["O", 0.2903, 0.3276, 0.193], ["Be", 0.0792, 0.4631, 0.438], ["Be", 0.9098, 0.1517, 0.9506], ["O", 0.4055, 0.4634, 0.3507], ["O", 0.3445, 0.6423, 0.2038], ["O", 0.8476, 0.1932, 0.8366], ["O", 0.8165, 0.0131, 0.4875], ["O", 0.5334, 0.0368, 0.9233], ["Be", 0.6622, 0.0765, 0.267], ["O", 0.9256, 0.2342, 0.4445], ["O", 0.2434, 0.6733, 0.8365], ["O", 0.7138, 0.8778, 0.9708], ["O", 0.7015, 0.3748, 0.1424], ["Be", 0.1535, 0.1363, 0.9577], ["Be", 0.1875, 0.3109, 0.8678], ["O", 0.3841, 0.0369, 0.7258], ["Si", 0.8416, 0.3518, 0.1198], ["Be", 0.7399, 0.7452, 0.9942], ["O", 0.7276, 0.6389, 0.4618], ["Be", 0.4638, 0.9603, 0.8319], ["Be", 0.2225, 0.296, 0.308], ["Be", 0.8833, 0.1175, 0.1757], ["O", 0.3568, 0.4213, 0.5625], ["Be", 0.3105, 0.0921, 0.3824], ["O", 0.4786, 0.1938, 0.5607], ["Be", 0.8464, 0.8981, 0.5482], ["Be", 0.3083, 0.4903, 0.4447], ["Be", 0.9674, 0.4765, 0.9159], ["O", 0.8004, 0.4119, 0.5933], ["O", 0.8681, 0.9927, 0.1056], ["Be", 0.5697, 0.9449, 0.4425], ["Be", 0.3313, 0.1739, 0.7479], ["O", 0.9706, 0.8407, 0.558], ["O", 0.327, 0.2361, 0.3896], ["Be", 0.5097, 0.9763, 0.1605], ["Si", 0.9832, 0.733, 0.6624], ["O", 0.629, 0.2669, 0.7676], ["Be", 0.4435, 0.5555, 0.2494], ["Be", 0.6528, 0.3556, 0.2725], ["Be", 0.7256, 0.1694, 0.7857], ["O", 0.0245, 0.0756, 0.9558], ["O", 0.2019, 0.1737, 0.8185], ["O", 0.1634, 0.2862, 0.9986], ["Si", 0.801, 0.5453, 0.3685], ["O", 0.5628, 0.4869, 0.8831], ["Be", 0.5657, 0.5855, 0.7751], ["O", 0.7926, 0.5982, 0.227], ["Be", 0.8585, 0.5888, 0.0951], ["Be", 0.6385, 0.9519, 0.8845], ["O", 0.5269, 0.2707, 0.9967], ["O", 0.7128, 0.4246, 0.3748], ["O", 0.2635, 0.2247, 0.6238], ["Be", 0.5312, 0.2834, 0.6697], ["Be", 0.302, 0.0864, 0.1344], ["Si", 0.5325, 0.5647, 0.0036], ["Be", 0.4311, 0.7017, 0.6325], ["Be", 0.3105, 0.3714, 0.6916], ["Be", 0.3196, 0.5992, 0.0761], ["Be", 0.3018, 0.9157, 0.7489], ["O", 0.199, 0.4128, 0.7685], ["O", 0.0709, 0.9302, 0.1757], ["O", 0.1878, 0.5536, 0.4455], ["Be", 0.293, 0.8737, 0.5169], ["Be", 0.4056, 0.33, 0.2856], ["Be", 0.4339, 0.0496, 0.5904], ["Be", 0.4818, 0.4858, 0.5397], ["Be", 0.4985, 0.1352, 0.0146], ["O", 0.9644, 0.7918, 0.7942], ["Be", 0.9908, 0.9665, 0.0477], ["Be", 0.1334, 0.8439, 0.0889], ["O", 0.456, 0.6561, 0.7561], ["O", 0.5718, 0.8685, 0.7843], ["O", 0.8633, 0.2165, 0.0669], ["Be", 0.0762, 0.4257, 0.713], ["O", 0.1672, 0.8933, 0.7566], ["O", 0.4338, 0.0864, 0.1301], ["O", 0.0415, 0.5912, 0.9136], ["O", 0.1154, 0.6782, 0.6408], ["O", 0.5748, 0.0641, 0.3716], ["O", 0.3625, 0.8697, 0.8723], ["Be", 0.1775, 0.5774, 0.911], ["O", 0.4152, 0.3003, 0.7653], ["O", 0.2358, 0.0711, 0.2635], ["Be", 0.9921, 0.2808, 0.3116], ["O", 0.2351, 0.5103, 0.0235], ["Be", 0.1504, 0.185, 0.6906], ["Be", 0.5305, 0.7775, 0.2839], ["O", 0.7462, 0.8267, 0.6188], ["Be", 0.7534, 0.6709, 0.61], ["O", 0.3467, 0.0006, 0.4834], ["Be", 0.2292, 0.3766, 0.0785], ["O", 0.5617, 0.9746, 0.5778], ["O", 0.6786, 0.5927, 0.7033], ["O", 0.2616, 0.8183, 0.0801], ["Be", 0.5909, 0.676, 0.4358], ["O", 0.9104, 0.3665, 0.2395], ["O", 0.9304, 0.5294, 0.4205], ["O", 0.0106, 0.1498, 0.2355], ["O", 0.7844, 0.1357, 0.2865], ["O", 0.3311, 0.8045, 0.6352], ["Be", 0.0763, 0.886, 0.4748], ["Be", 0.3546, 0.2654, 0.5243], ["O", 0.0219, 0.2064, 0.6643], ["Be", 0.9757, 0.7188, 0.9321], ["O", 0.643, 0.9989, 0.159], ["O", 0.4875, 0.6283, 0.5241], ["O", 0.2461, 0.0463, 0.0168], ["O", 0.6467, 0.6453, 0.049], ["Be", 0.7456, 0.9555, 0.0799], ["O", 0.5645, 0.6362, 0.2818], ["O", 0.107, 0.3416, 0.3625], ["O", 0.4209, 0.6541, 0.9856], ["Be", 0.5368, 0.3233, 0.8663], ["Be", 0.3729, 0.7099, 0.8611], ["Si", 0.8149, 0.1453, 0.4299], ["O", 0.8837, 0.4634, 0.0301], ["Be", 0.9401, 0.2628, 0.7672], ["O", 0.9795, 0.3902, 0.8082], ["O", 0.1885, 0.8077, 0.4613], ["Si", 0.0945, 0.0355, 0.2733], ["Be", 0.5551, 0.3403, 0.1138], ["Be", 0.909, 0.4967, 0.5655], ["Be", 0.5784, 0.1615, 0.4697], ["Be", 0.294, 0.9172, 0.9842], ["Be", 0.9974, 0.2813, 0.5508], ["O", 0.7129, 0.0299, 0.7552], ["O", 0.0334, 0.4216, 0.5779], ["O", 0.4604, 0.8516, 0.1978], ["Si", 0.6514, 0.925, 0.678], ["Be", 0.7051, 0.3617, 0.5061], ["O", 0.8902, 0.6288, 0.6336], ["Be", 0.207, 0.7485, 0.7264]]}, "run_times": ["r²SCAN and HSE06 on the channel's crystal in our DFT code (8 atoms): 8 s on 16 vCPUs (Intel Xeon).", "melt, quench and vibrations of the glass with PET-MAD, 6 runs (145 atoms): 2,583 to 5,007 s each on 4 vCPUs (AMD EPYC).", "r²SCAN relaxation of the glass in our DFT code, 6 runs (145 atoms): 66 to 202 s each on 16 vCPUs (AMD EPYC).", "levels of the glass in our DFT code, once with HSE06 and twice with dielectric-dependent PBE0, 6 runs (145 atoms): 202 to 421 s each on 16 vCPUs (AMD EPYC, Intel Xeon).", "melt and quench of the insulator on the channel with PET-MAD, 10 runs (316 atoms): 1,033 to 3,113 s each on 16 vCPUs (AMD EPYC, Intel Xeon).", "r²SCAN relaxation of the stack in our DFT code, 10 runs (412 atoms): 125 to 394 s each on 16 vCPUs (AMD EPYC, Intel Xeon)."]}